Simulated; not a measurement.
{"formula": "Pd2OCl2", "space_group": "I4_1/amd", "property": "large polarons", "method": {"name": "r²SCAN, by Fröhlich's model and Feynman's solution of it, from the band masses, the Born charges and the vibrations at Γ", "program": "dft", "known_error": "In our tests on six simple semiconductors and halides, the electrons' coupling lay within 20% of the value that follows from measurements in five (listed by Devreese, arXiv:cond-mat/0004497) and was half of it in CuCl (whose measured phonon we took from memory), and holes, edges of d or f bands and compounds of Pb, Bi or Po weren't tested."}, "notes": ["Masses are in electron masses, at the polar phonons' energy from each band edge, and α is the Fröhlich coupling. The model leaves out short-range forces, which can trap a carrier whatever its α.", "Here k is in the reciprocal vectors of the cell that is given."], "caution": "Some of these results are doubtful; see the notes after them.", "structure": {"origin_choice": 2, "cell": {"a": 6.368, "c": 9.879}, "sites": [["Pd", "8c", 0, 0, 0], ["O", "4a", 0, 0.75, 0.125], ["Cl", "8e", 0, 0.25, 0.1735]], "relaxed_in": "r²SCAN", "starting_structure": "a calculated one from the Materials Project"}, "values": {"electron_frohlich_coupling": 0.648, "electron_polaron_binding_meV": 20, "electron_polaron_mass_m_e": 1.6, "hole_frohlich_coupling": 0.685, "hole_polaron_binding_meV": 21, "hole_polaron_mass_m_e": 1.9, "mean_longitudinal_polar_phonon_meV": 31}, "ground_state": {"method": "r²SCAN", "program": "dft", "energy_above_hull_meV_per_atom": 26, "magnetic_order": "none"}, "notes_on_the_results": {"notes": ["ε∞ is 6.36 and ε₀ is 7.50, and 1/ε∞ − 1/ε₀, as a mean over directions, is 0.0242. The longitudinal polar modes that screen most lie between 23 and 75 meV. One mean stands for them only roughly.", "Electrons, at a point near k = (0.37, 0, 0): the conductivity mass is 1.4, and α uses ⟨√m⟩² = 1.5. Summed over the polar modes, α is 0.65, and with a mean phonon of 31 meV the length √(ħ/2mω) is 9.0 Å. The polaron is bound by 20.3 meV, and its mass is 1.6. By direction and band, the masses run from about 0.88 to 3.8 or more, so one mass stands for them only roughly.", "Holes, at the zone-boundary point k = (0, 0, 1): the conductivity mass is 1.7, and α uses ⟨√m⟩² = 1.7, over 2 bands. Summed over the polar modes, α is 0.68, and with a mean phonon of 31 meV the length √(ħ/2mω) is 8.5 Å. The polaron is bound by 21.4 meV, and its mass is 1.9.", "With so narrow a calculated gap, ε∞ and a light band's mass can be far off, and the polarons' values with them.", "The remaining notes are on the crystal's structure and ground state.", "In our tests on compounds of Rh, Ir, Pd, Pt or Au with oxygen or a halogen, so narrow a gap in r²SCAN was typically 45 to 65% narrower than HSE06's, which may itself be too wide."]}, "run_times": {"this_property": ["r²SCAN DFPT Γ-point phonons, permittivity and Born charges with their ground state (10 atoms, 5×5×5 k-mesh, further k-points of its own for the field's response): 34 s on 16 vCPUs (AMD EPYC).", "r²SCAN single point with band energies, 4 runs (10 atoms, 75 k-points): from 6 s (bands at 1 k-point) to 15 s (bands at 99 k-points) on 4 vCPUs (AMD EPYC), summing to 40 s.", "Together these used 12 vCPU-minutes."]}}